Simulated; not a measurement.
{"formula": "La7Pt3", "space_group": "P6_3mc", "property": "relaxed structure and formation energy", "method": {"name": "r²SCAN", "program": "our DFT code", "known_error": "On alloys and other crystals with few anions or none in our tests, it missed measured formation enthalpies by 0.05 eV per atom and volumes by 1.5% on average. Its competing phases and elements may have used one too. Put on one zero, their energies agreed within 0.13 meV per atom in nine of ten, but about one magnetic run in fifty ended in another state."}, "notes": ["A learned potential took the relaxation's first steps, and DFT finished it. No distortion of lower symmetry was looked for, except any that an order of spins or orbitals brings, so the crystal may be unstable against one.", "The values with spin–orbit coupling rest on a further run, with no atom moved. All the others leave it out. In our tests on six compounds, our DFT code and VASP differed by 0.01 eV per atom on average in the coupling's effect on the formation energy.", "The hull is built from a list of measured and predicted phases of these elements, in the same method. Most of those were relaxed by a learned potential and then loosely by DFT, which in a few left the potential's cell as it was.", "In our tests the cohesive energies of 22 transition metals missed by 0.4 eV per atom on average, and a compound carries its elements' errors in proportion.", "The states at the Fermi level are averaged over about 0.1 eV.", "A label such as La1 counts that element's sites, in the structure's order.", "The formation energy is relative to double hcp La and fcc Pt.", "Our list of phases has no other structure of this formula, so none was compared."], "values": {"formation_energy_eV_per_atom": -0.844, "energy_above_hull_meV_per_atom": 0, "cohesive_energy_eV_per_atom": 5.3, "band_gap_eV": 0.0, "states_at_fermi_level_per_eV_per_atom": 0.99, "unenhanced_sommerfeld_coefficient_mJ_per_K2_per_mol_of_atoms": 2.33, "density_g_per_cm3": 8.43, "volume_Å3_per_atom": 30.68, "magnetic_order": "none", "formation_energy_with_spin_orbit_eV_per_atom": -0.831, "band_gap_with_spin_orbit_eV": 0.0, "states_at_fermi_level_with_spin_orbit_per_eV_per_atom": 1.02, "dimensions_of_bonding": 3, "is_polar": true, "nearest_neighbours_Å": {"La–Pt": 2.95}, "neighbours": {"La1": "3 Pt at 3.02 Å and 9 La (3 at 3.64, 3 at 3.90 and 3 at 3.98 Å)", "La2": "4 Pt (2 at 3.00, 1 at 3.18 and 1 at 3.81 Å) and 11 La at 3.84 to 4.01 Å", "La3": "4 Pt (2 at 2.95 and 2 at 3.67 Å, the nearest two 100° apart) and 8 La at 3.56 to 3.90 Å", "Pt": "9 La (6 at 2.95 to 3.18 and 3 at 3.67 to 3.81 Å)"}, "lowest_mixture_of_other_formulas": [{"formula": "La5Pt2", "space_group": "C2/c", "share_of_atoms": 0.7, "formation_energy_eV_per_atom": -0.788, "structure_is_from": "OQMD"}, {"formula": "La2Pt", "space_group": "Pnma", "share_of_atoms": 0.3, "formation_energy_eV_per_atom": -0.901, "structure_is_by_analogy": true}], "energy_above_that_mixture_meV_per_atom": -22}, "structure": {"cell": {"a": 10.347, "c": 6.618}, "sites": [["La", "2b", "1/3", "2/3", 0], ["La", "6c", 0.1265, 0.8735, 0.2189], ["La", "6c", 0.4636, 0.5364, 0.5283], ["Pt", "6c", 0.1883, 0.8117, 0.769]], "relaxed_in": "r²SCAN", "before_relaxation": {"source": "a calculated one from the Materials Project", "space_group": "P6_3mc", "cell": {"a": 10.343, "c": 6.622}, "sites": [["La", "2b", "1/3", "2/3", 0], ["La", "6c", 0.1265, 0.8735, 0.2201], ["La", "6c", 0.4636, 0.5364, 0.5289], ["Pt", "6c", 0.1884, 0.8116, 0.7694]]}}, "notes_on_the_results": {"notes": ["No lower state came from starting with parallel or opposed spins."]}, "run_times": {"relaxation_and_ground_state": ["Our DFT code, r²SCAN single point, 2 runs (20 atoms): 48 s (96 k-points, light settings) and 3.8 min (36 k-points, spin-polarised) on 4 vCPUs (AMD EPYC).", "Our DFT code, r²SCAN single point, 18 runs (20 atoms): from 32 s (200 k-points) to 2.2 min (96 k-points, spin-polarised, light settings) on 16 vCPUs (AMD EPYC), summing to 18 min.", "Our DFT code, r²SCAN relaxation (20 atoms, 96 k-points, 6 steps): 55 s on 16 vCPUs (AMD EPYC).", "Our DFT code, r²SCAN single point with band energies (20 atoms, 96 k-points, bands at 68 k-points): 82 s on 16 vCPUs (AMD EPYC).", "Our DFT code, r²SCAN single point with density of states (20 atoms, 45 k-points, 360-point k-mesh for the density of states): 41 s on 16 vCPUs (AMD EPYC).", "Our DFT code, r²SCAN+SOC single point with density of states (20 atoms, 45 k-points, 360-point k-mesh for the density of states): 2.7 min on 16 vCPUs (AMD EPYC).", "Together these used 6.6 vCPU-hours."]}}